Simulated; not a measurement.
{"formula": "BaNiO3", "space_group": "P6_3/mmc", "property": "point defect", "of": {"defect": "Co on Ni's site"}, "method": {"name": "r²SCAN supercell at one k-point, searched from several starting structures in PBEsol, corrected for its size, and set against HSE06's band edges", "program": "VASP 6.6.1, with our DFT code for the band edges and the permittivity, and pydefect 0.10.1 for the correction", "known_error": "Twenty-nine levels of Ti to Cu, nearly all in tetrahedral semiconductors, were 0.2 eV from measured ones on average, but both in gaps of over 3.5 eV were 0.8 too high; formation energies were 0.5 eV off for Schottky and Frenkel pairs, nearly all in halides, and a like calculation of neutral oxygen vacancies was 0.8 eV off."}, "notes": ["Charges from +1 to −3 were calculated, in a supercell of 60 atoms whose images lie 9.6 Å apart. There, at one mean-value k-point, away from Γ, VASP relaxed 22 defect structures with PBEsol, and then, with r²SCAN, the best at each charge that the defect held. A relaxation stops, often at its first step in the second functional, once it is predicted to gain under 4 meV more in the first or 8 meV in the second, and that gain is counted. One that runs out of steps may have up to 50 meV left. The size correction (after Kumagai and Oba) uses a static permittivity of 12 to 103 by axis.", "Where Co has a partly filled d or f shell, its levels are less sure, since r²SCAN misplaces such a shell.", "Only the nearest neighbours are listed, so longer bonds may be left out. The host's Ni may turn high-spin beside a defect, which wasn't sought, so lower states may have been missed. In such a compound of Ni, HSE06's gap may be too wide as well as too narrow, and the levels' depths err with it. The edges' error also passes into the formation energies of charged states, and of those with a shallow or localised carrier.", "The remaining notes are on the crystal's structure and ground state.", "The gap in r²SCAN is typically 20 to 30% too narrow, by our tests."], "values": {"host_band_gap_eV": 3.25, "stable_charges": [1, 0, -1], "transition_levels": [{"charges": "+1/0", "above_valence_band_eV": 1.32, "below_conduction_band_eV": 1.93}, {"charges": "0/-1", "above_valence_band_eV": 2.13, "below_conduction_band_eV": 1.12}], "formation_energy_with_fermi_level_at_valence_band_top_eV": {"+1": -1.26, "0": 0.06, "-1": 2.19}, "formation_energy_with_fermi_level_in_mid_gap_eV": 0.06, "growth_for_these_energies": {"favours_the_defect": "most", "chemical_potentials_from_elements_at_0_K_eV": {"Co": -1.4, "Ni": -0.93}, "in_equilibrium_with": ["solid BaCoO₃ from the Materials Project"]}, "unpaired_electrons": {"+1": 2, "0": 1, "-1": 0}, "capture_of_a_carrier": {"charge_before": 1, "captures": "electron", "zero_phonon_line_eV": 1.93, "relaxation_energy_eV": 0.54, "mean_phonon_energy_meV": 49, "huang_rhys_factor": 10.9, "classical_barrier_to_nonradiative_capture_eV": 0.9, "emission_peak_if_radiative_eV": 1.39, "emission_width_at_300_K_eV": 0.44}}, "structure": {"cell": {"a": 5.65, "c": 4.779}, "sites": [["Ba", "2c", "1/3", "2/3", 0.25], ["Ni", "2a", 0, 0, 0], ["O", "6h", 0.8533, 0.7066, 0.25]], "relaxed_in": "r²SCAN", "starting_structure": "a measured one from the Crystallography Open Database"}, "ground_state": {"method": "r²SCAN", "program": "our DFT code", "energy_above_hull_meV_per_atom": 0, "magnetic_order": "none"}, "notes_on_the_results": {"notes": ["Aligned by the mean electrostatic potential, HSE06's valence-band top lies 1.19 eV below r²SCAN's, and its conduction-band bottom 0.45 eV above r²SCAN's, whose gap is 1.61 eV with the supercell's settings. Unless it is said below, a deep level stays put while those edges move, so its depth changes by that edge's shift.", "At a charge of −1, it has 6 O at 1.91 Å, where Ni had 6 O at 1.87 Å. At a charge of 0, with one unpaired electron and 78% of the atoms' spin on one Co, it has 6 O at 1.83 to 1.89 Å, where Ni had 6 O at 1.87 Å. At a charge of +1, with two unpaired electrons and 61% of the atoms' spin on one Co, it has 6 O at 1.85 Å, where Ni had 6 O at 1.87 Å.", "At a charge of +1 the defect can capture an electron from the conduction-band bottom, which frees 1.93 eV. The atoms then move, by 1.9 amu^½ Å in mass-weighted distance, and give 0.54 eV to phonons, so the emission peaks at 1.39 eV. Of that relaxation, 0.33 eV is the correction for the cell's size, mostly for the ions' polarisation beyond it. The motion and its forces are only those within the cell. By the forces that set off that motion, the phonons' mean energy is 49 meV, and so the Huang–Rhys factor is 11. That makes the band 0.38 eV wide at half its height in the cold, and 0.44 eV at 300 K. The two states' parabolas cross 0.90 eV up, which is the classical barrier to capture without light. Any error in HSE06's gap passes into these energies. Stiff modes rule the phonons' mean energy, so the Huang–Rhys factor is a lower bound. This isn't the light of a transition within Co's own d or f shells, which wasn't calculated. The electron is taken from its band's edge, though by this method it first traps itself in this crystal, by 0.64 eV, which would lower the zero-phonon line by as much. In our tests in GaN, this method's emission peaks were 0.15 to 0.9 eV too low.", "O₂ is taken as no richer than at 1000 K and 1 bar, and all else is at 0 K. With the Fermi level less than 1.26 eV above the valence-band top, or less than 1.06 eV below the conduction-band bottom, its energy is below zero, so it would form until it had pushed the Fermi level back."]}, "run_times": {"this_property": ["Our DFT code, r²SCAN single point (10 atoms, 80 k-points): 6 s on 4 vCPUs (AMD EPYC).", "Our DFT code, HSE06 single point with band energies (10 atoms, 80 k-points, bands at 2 k-points): 32 s on 16 vCPUs (AMD EPYC).", "Our DFT code, r²SCAN single point with band energies (10 atoms, 150 k-points, bands at 4 k-points): 6 s on 4 vCPUs (AMD EPYC).", "Our DFT code, r²SCAN DFPT Γ-point phonons, permittivity and Born charges with their ground state (10 atoms, 150 k-points, further k-points of its own for the field's response): 18 s on 16 vCPUs (AMD EPYC).", "Our DFT code, r²SCAN DFPT Γ-point phonons with their ground state (10 atoms, 576 k-points): 37 s on 16 vCPUs (AMD EPYC).", "pydefect, finite-size charge corrections, 23 runs: 2 to 3 s each on 4 vCPUs (AMD EPYC), summing to 65 s.", "Its runs, timed or not, include those on the perfect crystal, and any on an element, but not those behind its hull of competing phases."]}}